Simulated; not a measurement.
{"formula": "Ca2MgPd4Sb3", "space_group": "P-4m2", "property": "Bader charges", "method": {"name": "r²SCAN, with Bader's analysis of the density", "program": "our DFT code", "known_error": "In our tests on over 100 crystals, our DFT code's and VASP's mean charges of an element differed by 0.01 e in the median, and by about 0.3 e at most, in perchlorates, where our DFT code's match a calculation with all the electrons."}, "notes": ["Sites are numbered by element in the order of the structure's list, and are given only where an element's atoms differ by 0.05 e or more.", "A Bader charge is not an oxidation state: in a salt it's usually smaller, and in an alloy it also counts how the atoms share the space.", "Our own script averages the atoms' charges, and gives any maximum of the density on a bond between two like atoms of a non-metal or metalloid to those atoms.", "Electrons between the atoms, as in an electride, count as an atom's unless the density has a maximum there.", "The values leave out spin–orbit coupling."], "structure": {"cell": {"a": 4.429, "c": 11.118}, "sites": [["Ca", "2g", 0, 0.5, 0.2634], ["Mg", "1a", 0, 0, 0], ["Pd", "1c", 0.5, 0.5, 0.5], ["Pd", "1d", 0, 0, 0.5], ["Pd", "2g", 0, 0.5, 0.8656], ["Sb", "1b", 0.5, 0.5, 0], ["Sb", "2g", 0, 0.5, 0.6342]], "relaxed_in": "r²SCAN", "starting_structure": "a calculated one from the Alexandria database"}, "values": {"mean_charges_e": {"Ca": 1.45, "Mg": 1.54, "Pd": -0.92, "Sb": -0.25}, "charges_of_unlike_sites_e": {"Pd1": -0.56, "Pd2": -0.55, "Pd3": -1.29, "Sb1": -0.43, "Sb2": -0.15}, "mean_basin_volumes_Å3": {"Ca": 15.0, "Mg": 6.8, "Pd": 24.9, "Sb": 27.2}}, "ground_state": {"method": "r²SCAN", "program": "our DFT code", "energy_above_hull_meV_per_atom": 46, "magnetic_order": "none"}, "run_times": {"this_property": ["Our DFT code, r²SCAN single point with Bader charges (10 atoms, 384 k-points): 27 s on 4 vCPUs (AMD EPYC)."]}}